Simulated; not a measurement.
{"formula": "LiYCr2O8", "space_group": "I-4m2", "property": "spin–orbit splittings at the band edges", "method": {"name": "r²SCAN with spin–orbit coupling", "program": "dft", "known_error": "In our tests on 11 semiconductors with no atom heavier than tellurium, r²SCAN's split-off energies were typically 5% under the measured ones (in Carrier and Wei, arXiv:cond-mat/0403409), while its gaps are usually too narrow, and its spin splittings have had only one test against measurement (Sakano et al., arXiv:1205.3005)."}, "notes": ["The bands, and so the gap, were made self-consistent with spin–orbit coupling, with no atom moved.", "The remaining notes are on the crystal's structure and ground state.", "The gap in r²SCAN is typically 20 to 30% too narrow, by our tests."], "structure": {"cell": {"a": 7.042, "c": 6.145}, "sites": [["Li", "2a", 0, 0, 0], ["Y", "2c", 0, 0.5, 0.25], ["Cr", "2b", 0, 0, 0.5], ["Cr", "2d", 0, 0.5, 0.75], ["O", "8i", 0.1863, 0, 0.6584], ["O", "8i", 0.3172, 0, 0.0838]], "relaxed_in": "r²SCAN", "starting_structure": "a calculated one, made by putting other elements into a structure from the Materials Project or the Crystallography Open Database and relaxing it with the learned potential PET-OMat"}, "values": {"r²SCAN_gap_without_the_coupling_eV": 2.39, "r²SCAN_gap_with_the_coupling_eV": 2.39, "valence_top_at": "Γ", "conduction_bottom_at": "Γ", "valence_spin_splitting_meV": 0, "valence_spin_splitting_coefficient_α_eV_Å": "under 0.05", "conduction_spin_splitting_meV": 0, "conduction_spin_splitting_coefficient_α_eV_Å": "under 0.05"}, "ground_state": {"method": "r²SCAN", "program": "dft", "energy_above_hull_meV_per_atom": 3, "magnetic_order": "none"}, "notes_on_the_results": {"notes": ["Without the coupling, the valence edge at Γ has three levels within 158 meV. With it, the second pair of levels there lies 153 meV lower than the first, and the third 163 meV lower. The closest fit to one threefold level has a split-off energy of 14 meV. That doesn't count as a value, since unrelated levels can fit so small an energy by chance.", "Without the coupling, the conduction edge isn't a threefold level that lies clear of the other bands, so it gets no split-off energy.", "Spins at the valence edge: the band's two branches lie within 1 meV of each other. Near Γ they have no splitting that is linear in k, or one with a coefficient under 0.05 eV Å. The fit gives about 0.006, which is too small to be resolved here.", "Spins at the conduction edge: the band's two branches lie within 1 meV of each other. Near Γ they have no splitting that is linear in k, or one with a coefficient under 0.05 eV Å. The fit gives about 0.005, which is too small to be resolved here."]}, "run_times": {"this_property": ["r²SCAN+SOC single point with band energies (12 atoms, 4×4×4 k-mesh, with a search for the band edges over many further k-points): 13 s on 16 vCPUs (AMD EPYC)."]}}